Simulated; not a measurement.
{"formula": "Cu8Sn", "space_group": "I4/mmm", "property": "electric field gradients and quadrupole couplings", "method": {"name": "r²SCAN", "program": "dft", "known_error": "In our tests on 74 crystals, 83 quadrupole couplings of various elements lay typically 10% from the measured ones, and within 25% four times in five, though small ones can be far off."}, "notes": ["The gradients are for atoms at rest. Vzz is the tensor's principal value of largest size. A coupling is the size of eQVzz/h, for the isotope's tabulated quadrupole moment Q (Stone, IAEA, INDC(NDS)-0833, 2021). A site's number counts its element's sites in the structure's order.", "Spin–orbit coupling is left out, which can move the gradients at and beside Sn. In our tests it moved some heavy elements' by next to nothing, and Bi's in Bi₂Se₃ by over half.", "The remaining notes are on the crystal's structure and ground state.", "r²SCAN puts grey tin, the reference for Sn, about 0.1 eV per atom too far below white tin, the metal (against the real difference in Mehl et al., arXiv:2010.07168). So a metal's formation energy can be about 0.1 eV too high for each Sn atom, as our fit to measured intermetallics also finds, with a wide scatter. That changes its energy above the hull only where elemental Sn is a competing phase."], "caution": "Some of these results are doubtful; see the notes after them.", "structure": {"cell": {"a": 7.778, "c": 3.745}, "sites": [["Cu", "8h", 0.3257, 0.3257, 0], ["Cu", "8i", 0.3412, 0, 0], ["Sn", "2a", 0, 0, 0]], "relaxed_in": "r²SCAN", "starting_structure": "a calculated one from the Alexandria database"}, "values": {"sites": {"Cu1": {"Vzz_1e21_V_per_m2": -1.31, "asymmetry": 0.63, "Vzz_axis": "at right angles to c", "isotope": "63Cu", "quadrupole_coupling_size_MHz": 6.96, "highest_NQR_line_MHz": 3.7}, "Cu2": {"Vzz_1e21_V_per_m2": 1.48, "asymmetry": 0.41, "Vzz_axis": "at right angles to c (along its bonds to Cu and Sn)", "isotope": "63Cu", "quadrupole_coupling_size_MHz": 7.9, "highest_NQR_line_MHz": 4.06}, "Sn": {"Vzz_1e21_V_per_m2": null}}}, "ground_state": {"method": "r²SCAN", "program": "dft", "energy_above_hull_meV_per_atom": 39, "magnetic_order": "none"}, "notes_on_the_results": {"notes": ["In 10²¹ V/m², Vzz comes out as +0.28 (asymmetry 0.00) at Sn. That isn't given as a value, since it changes much with the k-points.", "At Cu1, a coarser mesh of k-points changes the gradient by 5%.", "By Löwdin's projections, Cu1's d orbitals hold 9.79 electrons, and dxy + dx²−y² − (dxz + dyz)/2 − dz² is −0.03, with z along the axis of Vzz; Cu2's d orbitals hold 9.79 electrons, and dxy + dx²−y² − (dxz + dyz)/2 − dz² is +0.03, with z along the axis of Vzz. These counts move charge from anions to cations, so they compare only between sites with like neighbours, and to about 0.03 electron. A positive imbalance makes Vzz more positive, but uneven p orbitals, which aren't counted, often outweigh it."]}, "run_times": {"this_property": ["r²SCAN single point with electric field gradients (9 atoms, 3,993 k-points): 22 s on 16 vCPUs (AMD EPYC).", "r²SCAN single point with electric field gradients (9 atoms, 1,536 k-points): 32 s on 4 vCPUs (AMD EPYC).", "r²SCAN single point (9 atoms, 1,029 k-points): 42 s on 4 vCPUs (AMD EPYC).", "Together these used 11 vCPU-minutes."]}}